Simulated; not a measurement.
{"formula": "BN", "space_group": "F-43m", "property": "the optical frequencies, with the atoms that move in each", "method": {"name": "lattice dynamics at Γ, starting from the crystal as relaxed in revPBE+D3", "program": "our DFT code", "run_in": "revPBE+D3", "as_run": ["Our DFT code calculated the vibrations at Γ by perturbation theory in revPBE+D3, for the relaxed crystal."], "in_general": "The harmonic frequencies at the zone centre of the primitive cell are calculated in the ground state's own method and magnetic order, for a metal or an insulator. They leave out the longitudinal shift, anharmonicity and the rest of the zone, so they can't show that a crystal is stable. Against 15 or more crystals' measurements, r²SCAN's and HSE06's highest frequency was typically 2 or 3% off, more if soft. Our DFT code gives the force constants, or VASP the forces on displaced atoms, from which our own scripts take them. The scripts impose the crystal's symmetry and the acoustic sum rule, and find the modes."}, "notes": ["Our DFT code calculated the vibrations at Γ by perturbation theory in revPBE+D3, for the relaxed crystal."], "values": {"lowest_optical_vibration_at_Γ_in_cm⁻¹": 1055, "highest_vibration_at_Γ_without_the_longitudinal_shift_in_cm⁻¹": 1055}, "structure": {"cell": {"a": 3.602}, "sites": [["B", "4a", 0, 0, 0], ["N", "4c", 0.25, 0.25, 0.25]], "relaxed_in": "revPBE+D3", "starting_structure": "a measured one from the Crystallography Open Database"}, "notes_on_the_results": {"notes": ["Optical vibrations at Γ in cm⁻¹: 1055 (×3). Its kinetic energy is 56% B and 44% N. In a polar crystal these are the transverse frequencies.", "Each element's frequency in cm⁻¹, if one of its atoms moved in every primitive cell, all in step, with the other atoms held, as a root mean square over sites and directions: B 792 and N 696. That leaves out the forces between an atom and its own copies, the nearest 2.5 Å away, so an atom that moved alone could be far faster. The root mean square of all the frequencies at Γ, with the three acoustic ones as zero, is 746 cm⁻¹."]}, "run_times": {"this_calculation": ["Our DFT code, revPBE+D3 DFPT Γ-point phonons with their ground state (2 atoms, 9×9×9 k-mesh): 2 s on 4 vCPUs (Intel Xeon)."]}}